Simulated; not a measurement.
{"formula": "Sr2LaGaO5", "space_group": "Fmmm", "property": "point defect", "of": {"defect": "N on O's site", "site": ["O", "16m", 0, 0.1474, 0.1463]}, "method": {"name": "HSE06 supercell at one k-point, with the atoms held where r²SCAN left them after a search in PBEsol, and corrected for its size", "program": "VASP 6.6.1, with our DFT code for the band gap and the permittivities, and pydefect 0.10.1 for the correction"}, "notes": ["Only the nearest neighbours are listed, so longer bonds may be left out.", "The remaining notes are on the crystal's structure and ground state.", "The gap in r²SCAN is typically 20 to 30% too narrow, by our tests."], "caution": "Some of these results are doubtful; see the notes after them.", "values": {"host_band_gap_eV": 4.99, "stable_charges": null, "transition_levels": [{"charges": "+3/+2", "above_valence_band_eV": 0.77, "below_conduction_band_eV": 4.22}, {"charges": "+2/-1", "above_valence_band_eV": null, "below_conduction_band_eV": null}]}, "structure": {"cell": {"a": 9.583, "b": 9.702, "c": 11.353}, "sites": [["Sr", "8f", 0.25, 0.25, 0.25], ["Sr", "8g", 0.1734, 0, 0], ["La", "8h", 0, 0.3208, 0], ["Ga", "8i", 0, 0, 0.2486], ["O", "8e", 0.25, 0.25, 0], ["O", "16m", 0, 0.1474, 0.1463], ["O", "16n", 0.1429, 0, 0.356]], "relaxed_in": "r²SCAN", "starting_structure": "a calculated one from the Materials Project"}, "ground_state": {"method": "r²SCAN", "program": "our DFT code", "energy_above_hull_meV_per_atom": 4, "magnetic_order": "none"}, "notes_on_the_results": {"notes": ["Charges from +3 to −1 were calculated, in a supercell of 72 atoms whose images lie 9.7 Å apart. There, at one mean-value k-point, away from Γ, VASP relaxed 21 defect structures with PBEsol, and then, with r²SCAN, the best at each charge that the defect held. A relaxation stops, often at its first step in the second functional, once it is predicted to gain under 4 meV more in the first or 8 meV in the second, and that gain is counted. One that runs out of steps may have up to 50 meV left. The size correction (after Kumagai and Oba) uses a static permittivity of 36 to 53 by axis. Of three sites it is on the one that is lowest at a charge of −1, by 0.36 and 1.40 eV in PBEsol. Its other charges were started only there, and on another site its levels may differ.", "VASP then ran HSE06 on five of the defect's structures and on the perfect cell, with the atoms held. Those are the states that were stable in r²SCAN or might become so, and the hybrid hasn't tested any other charge. The valence-band top is the perfect cell's highest level, moved by r²SCAN's step from its k-point to the true top, and the gap of 5.0 eV is HSE06's by our DFT code.", "The study in r²SCAN has these doubts. The closed shell at a charge of +1 came out unstable beside a stable open one, from whose structure it wasn't started. So a lower form or spin of it may have been missed, and its energy and levels aren't settled. The hybrid ran only on its structures, so a level beside a charge of +1 isn't settled here either.", "As the Fermi level rises through the gap, the defect's charge seems to go from +3 to +2, then −1. (+3/+2) lies 0.77 eV above the valence-band top and 4.22 eV below the conduction-band bottom. (+2/−1) isn't settled, and came out 1.66 eV above the valence-band top and 3.33 eV below the conduction-band bottom. It takes more than one electron at once (negative U), and there the charge +1 lies 0.18 eV higher and 0 lies 0.29 eV higher.", "Counting from the valence-band top, the study from r²SCAN's energies, in the same gap, has (+3/+2) at 0.60 eV; (+2/−1) at 1.54 eV. Not all of that study's levels are settled.", "At a charge of −1, it has 1 Ga at 1.86 Å, 1 La at 2.27 Å and 2 Sr at 2.75 Å, where O had 1 Ga at 1.84 Å, 1 La at 2.36 Å and 2 Sr at 2.85 Å. At a charge of +2, with one unpaired electron and 90% of the atoms' spin on one N and one O, it has 1 O at 1.37 Å, 1 Ga at 1.95 Å and 1 La at 2.55 Å, where O had 1 Ga at 1.84 Å and 1 La at 2.36 Å, and lies 0.3 Å off the site, and one O atom has moved 2.1 Å towards the defect's site. At a charge of +3, it has 2 O at 1.42 to 1.52 Å, where O had 1 Ga at 1.84 Å and 1 La at 2.36 Å (of which 1 La is now 2.70 Å away and 1 Ga is now 2.04 Å away), and lies 0.8 Å off the site, and one O atom has moved 2.1 Å towards the defect's site.", "At a charge of +2, HSE06 leaves a force of 0.7 eV/Å, net of any in the perfect cell, on an atom, so that state might gain up to some tenths of an eV by relaxing.", "Much of the conduction-band bottom lies on La, whose 4f levels r²SCAN misplaces, so the defect's levels are less sure than usual.", "In r²SCAN another spin lay about as low at a charge of +3. The hybrid wasn't run with that spin, so such a charge may be more stable than it seems here.", "In the study in r²SCAN, the last hole at a charge of +3 is bound hardly more deeply, if at all, than one that traps itself in the perfect crystal, which gains 0.60 eV with its self-interaction avoided. So it may belong or pass to the host, and that charge may not be stable. HSE06 often makes so wide a gap too narrow, by a few tenths of an eV or, in the widest, by over 2 eV, so levels may lie further from one edge or both than is given, and one just inside the true gap may be missed."], "on_the_method": {"known_error": "Only two deep acceptors' levels were checked, which were 0.06 and 0.13 eV deeper than measured."}}, "run_times": {"this_property": ["Our DFT code, r²SCAN single point (18 atoms, 32 k-points): 14 s on 4 vCPUs (Intel Xeon).", "Our DFT code, HSE06 single point with band energies (18 atoms, 3×3×3 k-mesh, bands at 2 k-points): 72 s on 16 vCPUs (Intel Xeon).", "Our DFT code, r²SCAN single point with band energies (18 atoms, 75 k-points, bands at 4 k-points): 26 s on 4 vCPUs (Intel Xeon).", "Our DFT code, r²SCAN DFPT Γ-point phonons, permittivity and Born charges with their ground state (18 atoms, 32 k-points, further k-points of its own for the field's response): 35 s on 16 vCPUs (AMD EPYC).", "pydefect, finite-size charge corrections, 27 runs: 2 to 5 s each on 4 vCPUs, summing to 61 s.", "Its runs, timed or not, include those on the perfect crystal, and the semilocal search for the defect's structures."]}}